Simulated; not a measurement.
{"formula": "Sc4MgPdAl2", "space_group": "R-3m", "property": "optical response and colour of a metal", "method": {"name": "r²SCAN", "program": "dft", "known_error": "In our tests on 21 metals, its reflectance near 633 nm missed the measured one by 4 percentage points in the median, but by 19 to 28 in copper, TiN and AuAl₂, and in an earlier test by 38 in VN."}, "notes": ["The spectrum is that of independent particles, without local fields or spin–orbit coupling. The free electrons' damping isn't calculated, but taken as 0.1 eV. The transitions between bands are smeared by 0.1 eV, and their lifetimes, which would smooth peaks and dips, are left out.", "A reflectance is a flat surface's at normal incidence, and the colour is that of its mirror reflection in daylight. They and ε are means over polarisations. The film is free-standing and has that mean ε, and the sunlight is AM1.5G. The sphere is far smaller than the wavelength, and a value for a range is a mean over photon energy.", "The lowest plasmon is taken as the first energy at which ε₁ rises through zero with an ε₂ under 2, or under 5 if that zero is sharp. The strongest peak of energy loss can lie far higher. Over 8 eV ε₁ often grazes zero, so the plasmon can be many eV wide, and another zero could have counted. Its energy hasn't been tested against measurement."], "structure": {"cell": {"a": 4.829, "c": 23.583}, "sites": [["Sc", "6c", 0, 0, 0.1302], ["Sc", "6c", 0, 0, 0.3824], ["Mg", "3a", 0, 0, 0], ["Pd", "3b", 0, 0, 0.5], ["Al", "6c", 0, 0, 0.2558]], "relaxed_in": "r²SCAN", "starting_structure": "a calculated one from the Alexandria database"}, "values": {"unscreened_plasma_energy_of_free_electrons_eV": 2.65, "polarisation_of_plasmon_and_onset": "none, as they are those of the mean ε", "lowest_plasmon_eV": 13.28, "interband_onset_eV": null, "reflectance_percent": {"450 nm": 50, "550 nm": 53, "633 nm": 55, "650 nm": 55}, "permittivity_at_633_nm": {"ε1": -2.2, "ε2": 19}, "interband_ε2": {"0.5 eV": 61, "0.75 eV": 28, "1 eV": 27, "1.25 eV": 27, "1.5 eV": 25, "2 eV": 18, "3 eV": 9.1, "5 eV": 9.2}, "plasmonic_quality_−ε1/ε2_at_633_nm": 0.12, "colour_CIELAB": {"L*": 78, "a*": 1, "b*": 4, "C*": 4}, "sunlight_absorbed_by_an_opaque_piece_percent": 45, "daylight_through_a_10_nm_film_percent": 28, "width_of_hyperbolic_range_eV": 0.0, "absorption_of_a_small_sphere_in_water_um2_per_um3": {"400 to 700 nm": 20, "700 to 1350 nm": 5.5}, "mean_interband_ε2_from_800_to_2500_nm": 30}, "ground_state": {"method": "r²SCAN", "program": "dft", "energy_above_hull_meV_per_atom": 20, "magnetic_order": "none"}, "notes_on_the_results": {"notes": ["The free electrons' plasma energy is 2.65 eV (2.6 across c and 2.7 along c). The mean ε₁ first rises through zero at 0.84 eV, but with an ε₂ of 26 that is too damped to count as a plasmon. The lowest zero that is sharp, or has little loss, is the plasmon at 13.28 eV.", "Up to 8 eV, the mean ε₂ of the transitions between bands has a local peak of 9.6 at 5.7 eV. It is already over 1 at 0.3 eV, the lowest energy that is looked at, so no onset is given. A clear window, in which it stays under 1 just above the plasmon, is looked for only where the plasmon lies under 5 eV.", "At 633 nm, depending on the polarisation, it reflects 54% across c and 58% along c, a contrast of 4 points.", "The absorption of a small sphere of it in water has no strong, clear peak between 0.5 and 5 eV, but rises to 52 μm² per μm³ by 5 eV. The sphere's plasmon needs ε₁ near −3.5 and a small ε₂.", "From 4.66 eV to 4.94 eV, ε₁ is negative for one polarisation and positive for another, and that is the widest of several such stretches. But to count as hyperbolic it has to be larger in size than ε₂ in both, and no such range is 0.05 eV wide. Within that stretch it comes nearest at 4.76 eV, where ε is −0.20 + 8.8i across c and 1.0 + 9.8i along c."]}, "run_times": {"this_property": ["r²SCAN single point with independent-particle optics (8 atoms, 392 k-points, 112 bands, k·p interpolation between the k-points): 36 s on 4 vCPUs (AMD EPYC)."]}}